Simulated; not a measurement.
{"formula": "Pt2TiGa", "space_group": "I4/mmm", "property": "magnetic ground state among collinear orders", "method": {"name": "r²SCAN", "program": "dft", "known_error": "On metals with no moment on V to Ni or in an f shell in our tests, it told rightly whether a magnet has a net moment or is an antiferromagnet in 4 of 7, gave moments to 7 of 18 that have no magnetic order, and made weak magnets' moments several times too large. Its competing phases and elements may have used any of our builds. Put on one zero, their energies agreed within 0.13 meV per atom in nine of ten, but about one magnetic run in fifty ended in another state."}, "notes": ["The moments are spins alone, and a site's is that within a sphere whose radius is about 0.4 of its atom's shortest bond.", "The values with spin–orbit coupling rest on a further run, with no atom moved and the spins started along c. All the others leave it out.", "The polarisation is averaged over about 0.1 eV.", "r²SCAN can give a metal moments that are too large, or that the real one lacks, and can choose the wrong order."], "caution": "Some of these results are doubtful; see the notes after them.", "structure": {"cell": {"a": 3.968, "c": 7.613}, "sites": [["Pt", "4d", 0, 0.5, 0.25], ["Ti", "2a", 0, 0, 0], ["Ga", "2b", 0, 0, 0.5]], "relaxed_in": "r²SCAN", "starting_structure": "a calculated one from the Alexandria database"}, "values": {"magnetic_order": "ferromagnetic", "kind_of_order_is_decided_in_this_method": true, "net_moment_μB_per_formula_unit": 0.85, "magnetisation_T": 0.17, "site_moments_μB": {"Pt": 0.13, "Ti": 0.47, "Ga": 0.04}, "spin_polarisation_at_fermi_level_percent": 29, "with_spin_orbit": {"sizes_of_spin_moments_μB": {"Ti": 0.45}, "net_spin_moment_μB_per_formula_unit": 0.83}, "without_it_on_the_same_k_points": {"sizes_of_spin_moments_μB": {"Ti": 0.47}, "net_spin_moment_μB_per_formula_unit": 0.86}, "list_of_orders": [{"order": "parallel spins", "energy_meV_per_magnetic_atom": 0}, {"order": "spins opposed in half of the Ti–Ti pairs at 3.97 Å and half at 4.73 Å", "energy_meV_per_magnetic_atom": 12.7}, {"order": "spins opposed in half of the Ti–Ti pairs at 3.97 Å and 3/4 at 4.73 Å", "energy_meV_per_magnetic_atom": 14.1}, {"order": "spins opposed in half of the Ti–Ti pairs at 3.97 Å and 1/4 at 4.73 Å", "energy_meV_per_magnetic_atom": 15.9}, {"order": "spins opposed in all of the Ti–Ti pairs at 3.97 Å and half at 4.73 Å", "energy_meV_per_magnetic_atom": 16.7}]}, "ground_state": {"method": "r²SCAN", "program": "dft", "energy_above_hull_meV_per_atom": 37}, "notes_on_the_results": {"notes": ["By their coarse meshes of k-points, the list's energies can be several meV off.", "The crystal lies 37 meV per atom above another structure of this formula, one built by analogy with a form of TiPt₂Zn, in space group Pmmn.", "This is the lowest state found from seven collinear starts. The list's distances and energies, per Ti, are from rougher runs with fewer k-points, on the structure relaxed from parallel spins. With the two compared states relaxed and with the full k-points, the best other state of short period lies 13.0 meV per Ti higher. An order that turns over less often, as with two layers up and two down, or unevenly, as with one spin in four, lies closer to parallel spins, at +11.4 meV per Ti with the full k-points, but isn't counted as the best other state. The list leaves out further states, from +19.0 up."]}}